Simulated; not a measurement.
{"formula": "CaNi2Sb2", "space_group": "C2/m", "property": "electric field gradients and quadrupole couplings", "method": {"name": "r²SCAN", "program": "our DFT code", "known_error": "In our tests on 74 crystals, 83 quadrupole couplings of various elements lay typically 10% from the measured ones, and within 25% four times in five, though small ones can be far off."}, "notes": ["The gradients are for atoms at rest. Vzz is the tensor's principal value of largest size. A coupling is the size of eQVzz/h, for the isotope's tabulated quadrupole moment Q (Stone, IAEA, INDC(NDS)-0833, 2021).", "Spin–orbit coupling is left out, which can move the gradients at and beside Sb. In our tests it moved some heavy elements' by next to nothing, and Bi's in Bi₂Se₃ by over half.", "The gradient at Ni is less sure than the known error says. In our repeats of gradients over 0.3 × 10²¹ V/m² that passed our other checks, our DFT code's and VASP's sizes differed by over a quarter at 17 of 48 sites of Ni and 12 of 44 of Ir, against 4% of all others."], "caution": "Some of these results are doubtful; see the notes after them.", "structure": {"cell": {"a": 5.971, "b": 6.382, "c": 5.944, "beta": 117.02}, "sites": [["Ca", "2a", 0, 0, 0], ["Ni", "4h", 0, 0.2073, 0.5], ["Sb", "4i", 0.3917, 0, 0.7198]], "relaxed_in": "r²SCAN", "starting_structure": "a calculated one from the Alexandria database"}, "values": {"sites": {"Ca": {"Vzz_1e21_V_per_m2": -1.55, "asymmetry": 0.68, "isotope": "43Ca", "quadrupole_coupling_size_MHz": 1.53, "highest_NQR_line_MHz": 0.311}, "Ni": {"Vzz_1e21_V_per_m2": 2.14, "asymmetry": 0.08, "isotope": "61Ni", "quadrupole_coupling_size_MHz": 8.37, "highest_NQR_line_MHz": 4.19}, "Sb": {"Vzz_1e21_V_per_m2": 23.7, "asymmetry": 0.03, "Vzz_axis": "at 76° to its shortest bond (to Ni)", "isotope": "121Sb", "quadrupole_coupling_size_MHz": 311, "highest_NQR_line_MHz": 93.3}}}, "ground_state": {"method": "r²SCAN", "program": "our DFT code", "energy_above_hull_meV_per_atom": 21, "magnetic_order": "none"}, "notes_on_the_results": {"notes": ["By Löwdin's projections, Sb's p orbital along the axis of Vzz holds 1.08 electrons, and the two across it 1.33 each on average. These counts move charge from anions to cations, so they compare only between sites with like neighbours, and to about 0.03 electron. In our tests such counts followed large changes of a gradient, but not always those of about 10%.", "At Ca and Ni, a coarser mesh of k-points may change the gradient by up to a quarter, or by 0.04 × 10²¹ V/m² where it is small.", "The remaining notes are on the crystal's structure and ground state.", "Another structure of this formula, one from Alexandria in space group P4/nmm, lies 7 meV per atom below the crystal."]}, "run_times": {"this_property": ["Our DFT code, r²SCAN single point with electric field gradients, 2 runs (5 atoms): 10 s (1,920 k-points) and 36 s (4,000 k-points) on 16 vCPUs.", "Our DFT code, r²SCAN single point (5 atoms, 980 k-points): 31 s on 4 vCPUs (AMD EPYC).", "Together these used 14 vCPU-minutes."]}}